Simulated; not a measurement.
{"formula": "La2Fe14B", "space_group": "P4_2/mnm", "property": "Bader charges", "method": {"name": "r²SCAN, with Bader's analysis of the density", "program": "our DFT code", "known_error": "In our tests on over 100 crystals, our DFT code's and VASP's mean charges of an element differed by 0.01 e in the median, and by about 0.3 e at most, in perchlorates, where our DFT code's match a calculation with all the electrons."}, "notes": ["Sites are numbered by element in the order of the structure's list, and are given only where an element's atoms differ by 0.05 e or more.", "A Bader charge is not an oxidation state: in a salt it's usually smaller, and in an alloy it also counts how the atoms share the space.", "Our own script averages the atoms' charges, and gives any maximum of the density on a bond between two like atoms of a non-metal or metalloid to those atoms.", "Electrons between the atoms, as in an electride, count as an atom's unless the density has a maximum there.", "The remaining notes are on the crystal's structure and ground state.", "r²SCAN puts the magnetic metals Cr, Fe and Co too low in energy beside many of their compounds, so one that has been made can seem unstable, most of all where that element is among its competing phases.", "r²SCAN can give a metal moments that are too large, or that the real one lacks, and can choose the wrong order."], "structure": {"cell": {"a": 8.796, "c": 12.365}, "sites": [["La", "4f", 0.1385, 0.1385, 0], ["La", "4g", 0.2689, 0.7311, 0], ["Fe", "4c", 0, 0.5, 0], ["Fe", "4e", 0, 0, 0.3844], ["Fe", "8j", 0.1821, 0.1821, 0.2543], ["Fe", "8j", 0.4001, 0.4001, 0.2902], ["Fe", "16k", 0.0365, 0.6377, 0.1774], ["Fe", "16k", 0.068, 0.7258, 0.3709], ["B", "4f", 0.3777, 0.3777, 0]], "relaxed_in": "r²SCAN", "starting_structure": "a calculated one from the Materials Project"}, "values": {"mean_charges_e": {"La": 1.31, "Fe": -0.12, "B": -0.92}, "charges_of_unlike_sites_e": {"Fe1": -0.25, "Fe2": 0.05, "Fe3": 0.08, "Fe4": -0.32, "Fe5": -0.21, "Fe6": -0.04}, "mean_basin_volumes_Å3": {"La": 21.1, "Fe": 13.3, "B": 10.6}}, "ground_state": {"method": "r²SCAN", "program": "our DFT code", "energy_above_hull_meV_per_atom": 39, "magnetic_order": "ferromagnetic"}, "run_times": {"this_property": ["Our DFT code, r²SCAN single point with Bader charges (68 atoms, 96 k-points, spin-polarised): 7.7 min on 16 vCPUs (Intel Xeon)."]}}